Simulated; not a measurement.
{"formula": "Ba2Ag3In4Ga", "space_group": "P-4m2", "property": "plasma frequency and Fermi velocity", "method": {"name": "r²SCAN", "program": "The DFT code and BoltzTraP2 26.3.1", "known_error": "In our tests on 28 metals, its plasma frequencies missed the measured ones by 13% in the median and were mostly too high, most of all in the magnets Fe and FeSn, at 1.7 and 2.6 times the measured."}, "notes": ["BoltzTraP2 interpolated the bands from 495 irreducible k-points. The sums over the Fermi surface are at 300 K, without spin–orbit coupling. The plasma frequency is Drude's, unscreened. All electrons are taken to have one mean free path λ, which isn't calculated. Correlations that make electrons heavier are left out."], "structure": {"cell": {"a": 4.77, "c": 11.76}, "sites": [["Ba", "2g", 0, 0.5, 0.2444], ["Ag", "1a", 0, 0, 0], ["Ag", "2g", 0, 0.5, 0.6343], ["In", "1c", 0.5, 0.5, 0.5], ["In", "1d", 0, 0, 0.5], ["In", "2g", 0, 0.5, 0.8734], ["Ga", "1b", 0.5, 0.5, 0]], "relaxed_in": "r²SCAN", "starting_structure": "a calculated one from the Alexandria database"}, "values": {"plasma_frequency_eV": 4.45, "rms_fermi_velocity_1e5_m_per_s": 6.4, "resistivity_times_mean_free_path_1e-16_ohm_m2": 16.5, "lowest_plasma_frequency_eV": 3.12, "highest_plasma_frequency_eV": 4.98, "resistivity_times_mean_free_path_along_best_axis_1e-16_ohm_m2": 13.0, "resistivity_times_mean_free_path_along_worst_axis_1e-16_ohm_m2": 35.3}, "ground_state": {"method": "r²SCAN", "program": "dft", "energy_above_hull_meV_per_atom": 38, "magnetic_order": "none"}, "notes_on_the_results": {"notes": ["The plasma frequency is 4.98 eV in the ab plane and 3.12 along c, with a root mean square of 4.45. On their own k-mesh, these sums have 0.50 states per eV and atom at the Fermi level.", "The resistivity times λ is 13.0 × 10⁻¹⁶ Ω m² in the ab plane and 35.3 along c, with a harmonic mean of 16.5."]}, "run_times": {"this_property": ["r²SCAN single point with band energies (10 atoms, 192 k-points, bands at 40 k-points): 34 s on 4 vCPUs (AMD EPYC).", "r²SCAN single point with band energies, 6 runs (10 atoms, 192 k-points): from 17 s (bands at 90 k-points) to 43 s (bands at 320 k-points) on 16 vCPUs (AMD EPYC), summing to 3.3 min.", "BoltzTraP2, band interpolation and Boltzmann transport, 4 runs (10 atoms, 6 bands): from 5 s (40 irreducible k-points) to 7 s (495 irreducible k-points) on 4 vCPUs (AMD EPYC), summing to 23 s.", "Together these used 56 vCPU-minutes."]}}